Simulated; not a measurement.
{"formula": "ScMg2In", "space_group": "Amm2", "property": "optical response and colour of a metal", "method": {"name": "r²SCAN", "program": "dft", "known_error": "In our tests on 21 metals, its reflectance near 633 nm missed the measured one by 4 percentage points in the median, but by 19 to 28 in copper, TiN and AuAl₂, and in an earlier test by 38 in VN."}, "notes": ["The spectrum is that of independent particles, without local fields or spin–orbit coupling. The free electrons' damping isn't calculated, but taken as 0.1 eV. The transitions between bands are smeared by 0.1 eV, and their lifetimes, which would smooth peaks and dips, are left out.", "A reflectance is a flat surface's at normal incidence, and the colour is that of its mirror reflection in daylight. They and ε are means over polarisations. The film is free-standing and has that mean ε, and the sunlight is AM1.5G. The sphere is far smaller than the wavelength, and a value for a range is a mean over photon energy. The dip is the lowest clear local minimum from 390 to 750 nm, and its place is only rough.", "The lowest plasmon is taken as the first energy at which ε₁ rises through zero with an ε₂ under 2, or under 5 if that zero is sharp. The strongest peak of energy loss can lie far higher. Over 8 eV ε₁ often grazes zero, so the plasmon can be many eV wide, and another zero could have counted. Its energy hasn't been tested against measurement."], "caution": "The crystal's structure or ground state is in some doubt; see the notes after the results.", "values": {"unscreened_plasma_energy_of_free_electrons_eV": 4.05, "least_unscreened_plasma_energy_over_polarisations_eV": 3.64, "polarisation_of_plasmon_and_onset": "along b", "lowest_plasmon_eV": 12.03, "interband_onset_eV": null, "reflectance_percent": {"450 nm": 53, "550 nm": 58, "633 nm": 63, "650 nm": 63}, "permittivity_at_633_nm": {"ε1": -6.9, "ε2": 21}, "dip_in_reflectance": {"wavelength_nm": 400, "reflectance_percent": 52}, "interband_ε2": {"0.5 eV": 72, "0.75 eV": 39, "1 eV": 28, "1.25 eV": 29, "1.5 eV": 28, "2 eV": 20, "3 eV": 13, "5 eV": 5.4}, "plasmonic_quality_−ε1/ε2_at_633_nm": 0.32, "colour_CIELAB": {"L*": 81, "a*": 2, "b*": 4, "C*": 5}, "sunlight_absorbed_by_an_opaque_piece_percent": 38, "daylight_through_a_10_nm_film_percent": 25, "width_of_hyperbolic_range_eV": 0.0, "absorption_of_a_small_sphere_in_water_um2_per_um3": {"400 to 700 nm": 17, "700 to 1350 nm": 4.4}, "mean_interband_ε2_from_800_to_2500_nm": 36}, "structure": {"cell": {"a": 4.74, "b": 7.88, "c": 9.547}, "sites": [["Sc", "4d", 0, 0.2309, 0], ["Mg", "2a", 0, 0, 0.2616], ["Mg", "2b", 0.5, 0, 0.4942], ["Mg", "4e", 0.5, 0.231, 0.7605], ["In", "2a", 0, 0, 0.7292], ["In", "2b", 0.5, 0, 0.032]], "relaxed_in": "r²SCAN", "starting_structure": "a calculated one from the Open Quantum Materials Database"}, "ground_state": {"method": "r²SCAN", "program": "dft", "energy_above_hull_meV_per_atom": 29, "magnetic_order": "none"}, "notes_on_the_results": {"notes": ["The free electrons' plasma energy is 4.05 eV (3.6 along a, 4.7 along b and 3.7 along c). The plasmon is given for light polarised along b, where the crystal conducts best. With the transitions between bands, the lowest plasmon lies at 12.03 eV, where that polarisation's ε₁ rises through zero and ε₂, with the free electrons' part, is 0.14.", "For light polarised along b, the ε₂ of the transitions between bands is already over 1 at 0.3 eV, the lowest energy that is looked at, so no onset is given. A clear window, in which it stays under 1 just above the plasmon, is looked for only where the plasmon lies under 5 eV.", "At 633 nm, depending on the polarisation, it reflects 60% along a, 64% along b and 64% along c, a contrast of 4 points.", "The absorption of a small sphere of it in water has no strong, clear peak between 0.5 and 5 eV, but rises to 72 μm² per μm³ by 5 eV. The sphere's plasmon needs ε₁ near −3.5 and a small ε₂.", "From 0.90 eV to 1.71 eV, ε₁ is negative for one polarisation and positive for another. But to count as hyperbolic it has to be larger in size than ε₂ in both, and no such range is 0.05 eV wide. Within that stretch it comes nearest at 1.40 eV, where ε is 5.6 + 29i along a, −19 + 25i along b and 8.7 + 29i along c.", "The remaining notes are on the crystal's structure and ground state.", "The crystal's relaxation moved far from the starting structure.", "The crystal lies 29 meV per atom above another structure of this formula, one from Alexandria in space group P4/mmm."]}, "run_times": {"this_property": ["r²SCAN single point with independent-particle optics (8 atoms, 336 k-points, 168-point k-mesh for the optics, 107 bands, k·p interpolation between the k-points): 1.9 min on 4 vCPUs (Intel Xeon)."]}}